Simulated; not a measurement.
{"formula": "Ba2Pd3AgGe4", "space_group": "P-4m2", "property": "electric field gradients and quadrupole couplings", "method": {"name": "r²SCAN", "program": "our DFT code", "known_error": "In our tests on 74 crystals, 83 quadrupole couplings of various elements lay typically 10% from the measured ones, and within 25% four times in five, though small ones can be far off."}, "notes": ["The gradients are for atoms at rest. Vzz is the tensor's principal value of largest size. A coupling is the size of eQVzz/h, for the isotope's tabulated quadrupole moment Q (Stone, IAEA, INDC(NDS)-0833, 2021). A site's number counts its element's sites in the structure's order."], "caution": "Some of these results are doubtful; see the notes after them.", "values": {"sites": {"Ba": {"Vzz_1e21_V_per_m2": 1.93, "asymmetry": 0.25, "Vzz_axis": "along c (towards a neighbouring Pd)", "isotope": "137Ba", "quadrupole_coupling_size_MHz": 11.0, "highest_NQR_line_MHz": 5.56}, "Pd1": {"Vzz_1e21_V_per_m2": 5.22, "asymmetry": 0.0, "isotope": "105Pd", "quadrupole_coupling_size_MHz": 83.3, "highest_NQR_line_MHz": 25.0}, "Pd2": {"Vzz_1e21_V_per_m2": -0.64, "asymmetry": 0.65, "isotope": "105Pd", "quadrupole_coupling_size_MHz": 10.3, "highest_NQR_line_MHz": 2.88}, "Ag": {"Vzz_1e21_V_per_m2": 4.52, "asymmetry": 0.0}, "Ge1": {"Vzz_1e21_V_per_m2": -9.47, "asymmetry": 0.0, "isotope": "73Ge", "quadrupole_coupling_size_MHz": 44.9, "highest_NQR_line_MHz": 7.48}, "Ge2": {"Vzz_1e21_V_per_m2": -9.74, "asymmetry": 0.0, "isotope": "73Ge", "quadrupole_coupling_size_MHz": 46.2, "highest_NQR_line_MHz": 7.69}, "Ge3": {"Vzz_1e21_V_per_m2": -1.94, "asymmetry": 0.78, "isotope": "73Ge", "quadrupole_coupling_size_MHz": 9.21, "highest_NQR_line_MHz": 1.46}}}, "structure": {"cell": {"a": 4.552, "c": 10.386}, "sites": [["Ba", "2g", 0, 0.5, 0.2544], ["Pd", "1a", 0, 0, 0], ["Pd", "2g", 0, 0.5, 0.6194], ["Ag", "1b", 0.5, 0.5, 0], ["Ge", "1c", 0.5, 0.5, 0.5], ["Ge", "1d", 0, 0, 0.5], ["Ge", "2g", 0, 0.5, 0.8739]], "relaxed_in": "r²SCAN", "starting_structure": "a calculated one from the Alexandria database"}, "ground_state": {"method": "r²SCAN", "program": "our DFT code", "energy_above_hull_meV_per_atom": 68, "magnetic_order": "none"}, "notes_on_the_results": {"notes": ["The gradient at Pd1 and Pd2 is what is left of large parts that cancel. In our repeats of gradients over 0.3 × 10²¹ V/m² that passed our other checks, our DFT code's and VASP's sizes differed by over a quarter at 3 of 36 sites of Pd and 12 of 55 of Pt.", "At Pd1, Pd2, Ag, Ge1, Ge2 and Ge3, a coarser mesh of k-points may change the gradient by up to a quarter, or by 0.04 × 10²¹ V/m² where it is small."]}, "run_times": {"this_property": ["Our DFT code, r²SCAN single point with electric field gradients (10 atoms, 1,960 k-points): 18 s on 16 vCPUs (AMD EPYC).", "Our DFT code, r²SCAN single point with electric field gradients (10 atoms, 864 k-points): 58 s on 4 vCPUs (AMD EPYC).", "Together these used 8.7 vCPU-minutes."]}}